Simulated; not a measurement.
{"formula": "C14H14N4", "space_group": "P-1", "property": "refractive index and optical absorption", "method": {"name": "r²SCAN+rVV10 by independent particles, moved to HSE06's gap, without excitons, local fields, phonons or spin–orbit coupling", "program": "dft", "known_error": "In our tests on three crystals of molecules or rare-gas atoms the refractive index was 6 to 9% too high, partly because their relaxed cells are denser than the measured ones."}, "notes": ["Local fields, which are strong in a molecule or a molecular ion, would lower the index most along its bonds, and can halve the birefringence.", "The onsets rest on HSE06's gap, which is too narrow in such crystals, and leave out excitons, which lower a real edge and so take back much of that error, or reverse it. In our two tests, that gap lay 0.3 and 0.4 eV above the measured edge of absorption.", "Coordinates of k are in the reciprocal axes of the conventional cell.", "The remaining notes are on the crystal's structure and ground state.", "In a crystal of molecules, the gap in r²SCAN+rVV10 was typically 35 to 45% narrower than by G₀W₀ in our tests."], "structure": {"cell": {"a": 5.901, "b": 6.817, "c": 7.754, "alpha": 100.88, "beta": 98.52, "gamma": 106.15}, "sites": [["C", "2i", 0.0058, 0.2663, 0.015], ["C", "2i", 0.0373, 0.1686, 0.7086], ["C", "2i", 0.1066, 0.3618, 0.2066], ["C", "2i", 0.1488, 0.2652, 0.8869], ["C", "2i", 0.2431, 0.8258, 0.0446], ["C", "2i", 0.3375, 0.9176, 0.2262], ["C", "2i", 0.4062, 0.5461, 0.4602], ["H", "2i", -0.0248, 0.3463, 0.2943], ["H", "2i", 0.1444, 0.1609, 0.6064], ["H", "2i", 0.2547, 0.5188, 0.5296], ["H", "2i", 0.3426, 0.3392, 0.925], ["H", "2i", 0.3614, 0.8226, 0.9501], ["H", "2i", 0.4895, 0.7164, 0.4835], ["H", "2i", 0.5311, 0.9892, 0.2772], ["N", "2i", 0.2016, 0.9233, 0.349], ["N", "2i", 0.3301, 0.4573, 0.2688]], "relaxed_in": "r²SCAN+rVV10", "starting_structure": "a measured one from the Crystallography Open Database"}, "values": {"refractive_index_at_long_wavelengths": 1.81, "electronic_permittivity": 3.27, "refractive_index_at_589_nm": 1.86, "refractive_index_at_589_nm_by_polarisation": {"at 10° from b": 1.54, "at 38° from a": 1.89, "at 53° from c": 2.12}, "birefringence_at_long_wavelengths": 0.508, "birefringence_at_589_nm": 0.578, "abbe_number": 20, "onset_of_direct_absorption_at_1_per_μm_eV": 4.38, "onset_above_band_gap_eV": 0.07, "onset_of_direct_absorption_at_10_per_μm_eV": 4.45, "direct_absorption_at_589_nm_per_μm": 0, "efficiency_of_an_ideal_solar_cell_0.5_μm_thick_by_direct_absorption_percent": 0.0}, "ground_state": {"method": "r²SCAN+rVV10", "program": "dft", "energy_above_hull_meV_per_atom": 230, "magnetic_order": "none"}, "notes_on_the_results": {"notes": ["Every transition is moved up by 1.06 eV, which makes the least direct gap 4.38 eV, as in HSE06. The band gap in HSE06 is 4.31 eV, and without phonons nothing is absorbed between the two.", "The transition across r²SCAN+rVV10's least direct gap, at a point near k = (0.41, −0.17, 0.17), is weak: its Kane energy 2|p|²/m is 0.10 eV, as a mean over polarisations. The first transition at that point whose mean Kane energy is 1 eV or more lies 0.30 eV higher. But absorption is strong just above that gap, so the transition across the least direct gap doesn't describe the edge.", "Some polarisation reaches 1 per μm at 4.38 eV, and at 4.51 eV all of them do, a spread of 0.12 eV. The first polarisation lies at 48° from c and the last at 38° from b, 88° apart.", "Up to 11 eV, the mean ε₂, smoothed by 0.1 eV, has 5 peaks, of which the lowest in energy and the most prominent are 3.7 at 4.9 eV, 5.3 at 5.5 eV, 2.5 at 6.6 eV and 2.2 at 8.0 eV."]}, "run_times": {"this_property": ["HSE06 single point with band energies (32 atoms, 24 k-points, bands at 6 k-points): 14 s on 16 vCPUs (AMD EPYC).", "r²SCAN+rVV10 single point with independent-particle optics (32 atoms, 60 k-points, 119 bands, k·p interpolation between the k-points): 20 s on 16 vCPUs (AMD EPYC).", "r²SCAN+rVV10 single point with independent-particle optics (32 atoms, 60 k-points, 1 k-point for the optics, 44 empty bands): 13 s on 16 vCPUs (AMD EPYC).", "Together these used 13 vCPU-minutes."]}}